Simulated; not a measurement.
{"formula": "RbYI4", "space_group": "C2/c", "property": "Bader charges", "method": {"name": "r²SCAN+rVV10, with Bader's analysis of the density", "program": "our DFT code", "known_error": "In our tests on over 100 crystals, our DFT code's and VASP's mean charges of an element differed by 0.01 e in the median, and by about 0.3 e at most, in perchlorates, where our DFT code's match a calculation with all the electrons."}, "notes": ["A Bader charge is not an oxidation state: in a salt it's usually smaller, and in an alloy it also counts how the atoms share the space.", "Our own script averages the atoms' charges, and gives any maximum of the density on a bond between two like atoms of a non-metal or metalloid to those atoms.", "The values leave out spin–orbit coupling.", "The remaining notes are on the crystal's structure and ground state.", "The gap of a halide in r²SCAN+rVV10 is typically 25 to 35% too narrow, by our tests.", "With spin–orbit coupling a gap in r²SCAN+rVV10 is usually too narrow, so it needn't be nearer the real one than the gap without."], "values": {"mean_charges_e": {"Rb": 0.85, "Y": 1.98, "I": -0.71}, "mean_basin_volumes_Å3": {"Rb": 29.7, "Y": 15.9, "I": 53.8}}, "structure": {"cell": {"a": 11.328, "b": 16.522, "c": 7.68, "beta": 112.72}, "sites": [["Rb", "4e", 0, 0.2605, 0.25], ["Y", "4e", 0, 0.9288, 0.25], ["I", "8f", 0.1612, 0.0644, 0.1744], ["I", "8f", 0.181, 0.1937, 0.7207]], "relaxed_in": "r²SCAN+rVV10", "starting_structure": "a calculated one from the Alexandria database"}, "ground_state": {"method": "r²SCAN+rVV10", "program": "our DFT code", "energy_above_hull_meV_per_atom": 61, "magnetic_order": "none"}, "notes_on_the_results": {"notes": ["The basins leave out 21% of the cell, where the density is under 0.001 electrons per bohr³."]}, "run_times": {"this_property": ["Our DFT code, r²SCAN+rVV10 single point with Bader charges (12 atoms, 60 k-points): 29 s on 16 vCPUs (Intel Xeon)."]}}